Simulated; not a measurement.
{"material": "amorphous Si₅₈Y₃₀B₁₂ oxide", "family": "silicate glasses and oxynitrides", "design": {"base": "Si", "second": "B", "second_percent": 12, "third": "Y", "third_percent": 30, "fourth": null, "fourth_percent": 0, "nitrogen": 0}, "nominal_atomic_percent": {"B": 4.3, "O": 64.16, "Si": 20.79, "Y": 10.75}, "method": "One cell of this glass, which learned potentials quenched from the melt and DFT then relaxed. One cell's values scatter about the glass's. Springs kept the hot anions from pairing. So fast a quench leaves more disorder than a real glass has, and the composition may really crystallise or unmix. VASP then calculated the cells in r²SCAN+rVV10 at one k-point, without spin. A cell counts as relaxed if no force is over 0.15 eV/Å. A learned potential proposes how the ions follow a strain or a field, and directions in which it slides are pinned. That can leave one cell's modulus a fifth too high. The moduli are Voigt's averages, an upper bound. Neighbours are counted within 1.32 times the cation's usual distance to its three nearest anions, and their means are over the cations. The mean bond length averages each kind of bond's median. The formation energy is from the elements' crystals and molecules, whose runs had their own cutoff and k-meshes, with no correction. The electrons' responses are plain r²SCAN's. The spectrum is of independent electrons on a finer mesh, with the empty bands raised by HSE06's shift. Tauc's line is fitted where α is 30,000 to 200,000 per cm, and no gap is given where it ends well below the cells' lowest transitions. The index is at 633 nm, from ε∞ in a finite field, with that spectrum's dispersion.", "check_against_measurements": {"summary": "Against measurements on dense films and bulk glasses of oxides and oxynitrides, this method's mean error, and its root-mean-square error in a change, were: density 1% low and 5% (45 cases); Young's modulus 18% low and 21% (29 cases); index 1% high and 3% (34 cases); dielectric constant κ 3% low and 37% (76 cases); Tauc gap 13% low and 23% (31 cases, and 1 with no value). Over amorphous materials of all sorts, they were 1% high and 2% for 50 bond lengths, and 1% high and 13% for 53 coordination numbers. No formation energy or thermal conductivity was compared.", "properties": {"density": {"bar": "met", "least_change_taken_as_resolved": "12%"}, "Young's modulus": {"bar": "missed, with an error in a change of 21% (23% among films), against a bar of 11% and 64% for predicting no change", "least_change_taken_as_resolved": "26%"}, "refractive index": {"bar": "missed, with an error in a change of 4.1% among films, against a bar of 3.5% and 19% for predicting no change", "least_change_taken_as_resolved": "7%"}, "dielectric constant κ": {"bar": "missed, with an error in a change of 37% (45% among films), against a bar of 15% and 90% for predicting no change", "least_change_taken_as_resolved": "57%"}, "Tauc gap": {"bar": "missed, with an error in a change of 23%, against a bar of 9% and 39% for predicting no change", "least_change_taken_as_resolved": "26%"}, "mean bond length": {"bar": "missed, with an error in a change of 2.7% among films, against a bar of 2% and 22% for predicting no change", "least_change_taken_as_resolved": "4%"}, "mean coordination number": {"bar": "missed, with an error in a change of 13% (15% among films), against a bar of 10% and 69% for predicting no change", "least_change_taken_as_resolved": "17%"}}}, "atoms_in_the_cell": {"B": 4, "O": 63, "Si": 21, "Y": 10}, "density_g_per_cm3": 3.118, "youngs_modulus_gpa": 68.291, "mean_coordination": 4.543, "mean_bond_length_angstrom": 1.88, "formation_energy_ev_per_atom": -3.158, "static_dielectric_constant": 8.066, "refractive_index": 1.628, "tauc_gap_ev": 6.683, "bulk_modulus_gpa": 59.096, "shear_modulus_gpa": 26.117, "electronic_dielectric_constant": 2.61, "hse06_gap_between_levels_at_gamma_ev": 6.085, "failures": [], "structure_from_the_learned_potential": {"cubic_cell_side_angstrom": 11.063, "positions_angstrom": {"B": [[2.416, 5.607, 9.98], [5.942, 10.692, 10.419], [3.699, 7.769, 1.516], [7.414, 0.571, 8.673]], "O": [[2.927, 6.257, 4.425], [4.197, 3.062, 8.414], [5.91, 2.066, 1.908], [9.311, 3.989, 8.161], [4.728, 0.063, 10.266], [5.765, 4.814, 9.516], [6.478, 0.124, 7.794], [1.45, 2.256, 8.018], [3.312, 10.843, 4.724], [2.307, 4.401, 6.353], [10.529, 8.669, 3.116], [3.631, 2.031, 3.302], [6.709, 10.43, 5.145], [10.338, 3.652, 10.442], [10.323, 0.089, 1.97], [7.368, 10.215, 2.452], [0.715, 6.981, 6.832], [8.27, 5.304, 10.234], [4.221, 8.119, 5.434], [3.033, 8.521, 7.869], [7.563, 3.891, 2.825], [10.088, 2.889, 3.669], [6.092, 7.943, 7.302], [3.251, 5.569, 8.876], [1.357, 2.004, 10.821], [9.204, 10.511, 4.363], [6.707, 6.24, 5.201], [10.42, 6.137, 9.008], [1.447, 3.477, 1.986], [4.375, 7.856, 0.349], [1.393, 10.039, 6.409], [6.632, 7.112, 1.41], [2.304, 4.534, 10.769], [4.498, 4.34, 2.7], [2.363, 7.497, 1.555], [6.519, 7.294, 9.869], [2.297, 2.12, 5.375], [8.507, 1.248, 8.231], [9.072, 8.534, 0.842], [9.357, 7.441, 6.799], [8.44, 1.829, 1.332], [7.465, 5.789, 7.751], [7.55, 1.406, 3.853], [3.681, 2.626, 0.742], [4.957, 5.496, 7.106], [1.714, 6.743, 10.2], [6.38, 9.532, 0.008], [2.023, 8.642, 4.193], [0.725, 10.868, 4.038], [7.135, 0.355, 10.032], [0.004, 3.054, 6.107], [9.277, 4.859, 5.629], [10.272, 10.982, 10.115], [8.984, 6.707, 3.041], [4.969, 1.631, 5.605], [3.534, 11.047, 7.605], [10.748, 8.703, 8.717], [7.21, 3.526, 6.537], [0.819, 9.018, 0.027], [0.357, 5.073, 4.332], [4.291, 7.922, 2.754], [10.977, 6.82, 1.234], [1.505, 10.533, 9.032]], "Si": [[1.864, 10.11, 4.863], [9.746, 7.66, 1.964], [4.551, 4.587, 8.454], [2.359, 9.948, 7.736], [4.526, 2.823, 2.146], [3.41, 7.758, 4.113], [1.164, 7.5, 0.467], [8.341, 4.508, 6.945], [9.67, 4.819, 9.567], [6.237, 6.521, 6.671], [10.443, 10.315, 3.328], [2.142, 3.173, 0.562], [7.637, 10.771, 3.886], [1.581, 2.988, 6.593], [6.021, 7.942, 0.227], [0.234, 9.778, 9.789], [10.438, 3.888, 4.844], [6.992, 5.847, 9.443], [10.556, 7.332, 7.859], [3.649, 1.378, 4.807], [7.419, 2.357, 2.472]], "Y": [[5.193, 9.735, 6.628], [2.856, 6.626, 6.772], [3.271, 1.359, 9.337], [2.474, 4.259, 3.909], [10.311, 6.957, 4.93], [8.487, 10.576, 0.665], [6.813, 5.831, 3.073], [7.011, 1.483, 6.131], [10.556, 1.887, 9.025], [10.544, 2.308, 1.671]]}}, "structure_relaxed_by_dft": {"cubic_cell_side_angstrom": 11.045, "positions_angstrom": {"B": [[2.414, 5.592, 9.952], [5.926, 10.679, 10.403], [3.695, 7.759, 1.506], [7.404, 0.59, 8.662]], "O": [[2.945, 6.239, 4.418], [4.194, 3.05, 8.378], [5.9, 2.056, 1.903], [9.309, 3.992, 8.159], [4.711, 0.068, 10.249], [5.761, 4.796, 9.508], [6.46, 0.148, 7.784], [1.446, 2.255, 8.015], [3.314, 10.823, 4.713], [2.301, 4.404, 6.359], [10.512, 8.651, 3.095], [3.618, 2.033, 3.291], [6.701, 10.409, 5.142], [10.328, 3.646, 10.445], [10.308, 0.085, 1.956], [7.357, 10.187, 2.446], [0.71, 6.98, 6.825], [8.262, 5.292, 10.236], [4.217, 8.119, 5.433], [3.027, 8.505, 7.89], [7.548, 3.885, 2.831], [10.066, 2.872, 3.659], [6.1, 7.944, 7.297], [3.261, 5.558, 8.857], [1.345, 1.983, 10.818], [9.194, 10.489, 4.356], [6.717, 6.235, 5.196], [10.412, 6.135, 9.007], [1.448, 3.48, 1.984], [4.365, 7.849, 0.334], [1.397, 9.997, 6.395], [6.616, 7.079, 1.392], [2.282, 4.5, 10.715], [4.491, 4.34, 2.687], [2.358, 7.481, 1.553], [6.509, 7.286, 9.842], [2.296, 2.116, 5.375], [8.503, 1.261, 8.217], [9.053, 8.506, 0.818], [9.327, 7.423, 6.791], [8.428, 1.825, 1.322], [7.458, 5.78, 7.754], [7.541, 1.397, 3.843], [3.677, 2.626, 0.73], [4.965, 5.494, 7.093], [1.717, 6.728, 10.183], [6.369, 9.518, 0.01], [2.023, 8.621, 4.174], [0.726, 10.85, 4.035], [7.125, 0.358, 10.018], [0.002, 3.049, 6.098], [9.25, 4.838, 5.618], [10.237, 10.969, 10.113], [8.963, 6.69, 3.032], [4.97, 1.641, 5.582], [3.519, 11.041, 7.585], [10.709, 8.697, 8.711], [7.187, 3.524, 6.554], [0.818, 9.007, 0.033], [0.35, 5.068, 4.326], [4.291, 7.914, 2.745], [10.954, 6.787, 1.219], [1.483, 10.527, 9.013]], "Si": [[1.867, 10.084, 4.85], [9.726, 7.637, 1.948], [4.556, 4.574, 8.433], [2.355, 9.929, 7.732], [4.519, 2.82, 2.136], [3.415, 7.743, 4.109], [1.161, 7.483, 0.464], [8.328, 4.503, 6.947], [9.666, 4.818, 9.569], [6.243, 6.52, 6.666], [10.431, 10.296, 3.316], [2.135, 3.166, 0.556], [7.628, 10.744, 3.88], [1.577, 2.988, 6.588], [6.01, 7.93, 0.218], [0.222, 9.768, 9.78], [10.412, 3.879, 4.833], [6.986, 5.832, 9.439], [10.53, 7.325, 7.854], [3.644, 1.379, 4.795], [7.408, 2.35, 2.466]], "Y": [[5.197, 9.73, 6.625], [2.848, 6.623, 6.766], [3.255, 1.362, 9.322], [2.465, 4.257, 3.902], [10.277, 6.946, 4.924], [8.478, 10.555, 0.652], [6.796, 5.819, 3.072], [7.009, 1.492, 6.117], [10.539, 1.887, 9.022], [10.528, 2.311, 1.656]]}}, "run_times": ["melt and quench on the learned potential PET-MAD-S 1.6 (with VASP's single points, to correct its pressure), 6 runs (98 to 103 atoms): 6,196 to 7,211 s each on 4 vCPUs (AMD EPYC).", "r²SCAN+rVV10 relaxation in VASP, 6 runs (98 to 103 atoms): 332 to 748 s each on 16 vCPUs (AMD EPYC, Intel Xeon).", "r²SCAN response to a field in VASP, 4 runs (98 to 103 atoms): 1,384 to 1,997 s each on 16 vCPUs (AMD EPYC, Intel Xeon).", "r²SCAN+rVV10 force constants in VASP, 4 runs (98 to 103 atoms): 618 to 797 s each on 16 vCPUs (AMD EPYC).", "r²SCAN+rVV10 elastic constants in VASP, 6 runs (98 to 103 atoms): 671 to 1,263 s each on 16 vCPUs (AMD EPYC, Intel Xeon).", "HSE06 levels in VASP, 4 runs (98 to 103 atoms): 152 to 240 s each on 16 vCPUs (AMD EPYC, Intel Xeon).", "r²SCAN optical spectrum in VASP, 4 runs (98 to 103 atoms): 650 to 972 s each on 16 vCPUs (AMD EPYC).", "r²SCAN response to a field in VASP (again, by damped steps, as the Born charges had missed their sum rule) (98 atoms): 3,608 s on 16 vCPUs (AMD EPYC)."]}